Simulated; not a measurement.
{"material": "amorphous Zr₆₂W₃₈", "nominal_atomic_percent": {"W": 38.0, "Zr": 62.0}, "how_its_cells_were_made": "The learned potential PET-MAD-S 1.6 cooled 6 melts of about 100 atoms (starting temperature 2400 to 2700 K) at 19 to 58 K/ps, with its pressure corrected to DFT's, to 45% of their starting temperature, and then to 300 K in a few ps. VASP, in r²SCAN at one k-point, without spin, then relaxed each glass's atoms and volume at 0 K. So fast a quench leaves more disorder than a real glass has, and the composition may really crystallise or unmix.", "cell": "Number 4 of 6. One cell's values scatter about the glass's.", "atoms_in_the_cell": {"W": 38, "Zr": 62}, "structure": {"method": "A learned potential's quench, relaxed in r²SCAN by VASP.", "cubic_cell_side_angstrom": 12.688, "positions_angstrom": {"W": [[5.75, 4.2, 2.35], [11.73, 6.54, 5.69], [4.6, 6.62, 1.13], [0.73, 1.79, 8.8], [4.92, 6.06, 9.37], [7.4, 6.16, 2.31], [10.35, 12.68, 4.57], [0.47, 10.77, 0.28], [5.88, 3.6, 10.09], [11.65, 8.96, 7.27], [3.22, 5.45, 11.67], [2.7, 5.31, 2.46], [0.89, 5.09, 0.71], [8.36, 2.84, 7.54], [5.22, 8.84, 5.43], [1.73, 5.48, 4.83], [11.05, 11.36, 11.44], [4.59, 8.9, 8.66], [12.64, 12.49, 2.87], [9.06, 7.32, 11.78], [4.62, 7.92, 11.34], [12.16, 0.62, 0.34], [6.11, 7.13, 7.15], [4.42, 12.39, 12.1], [9.84, 2.67, 5.01], [9.86, 6.3, 3.94], [8.72, 2.44, 10.21], [8.16, 0.54, 6.16], [8.81, 10.01, 12.08], [2.47, 7.38, 9.91], [6.73, 8.33, 0.12], [6.04, 8.54, 2.67], [10.81, 1.78, 2.56], [10.23, 4.62, 6.77], [1.75, 12.67, 7.29], [11.3, 1.15, 10.47], [8.94, 3.86, 2.94], [9.18, 4.78, 11.24]], "Zr": [[9.19, 0.55, 12.5], [5.21, 1.11, 2.03], [8.12, 0.91, 2.97], [1.09, 8.43, 5.36], [1.25, 10.11, 2.74], [7.71, 8.04, 4.73], [9.62, 10.84, 6.72], [11.36, 8.68, 0.29], [11.87, 11.57, 8.62], [1.83, 7.87, 0.23], [6.61, 2.7, 4.78], [4.2, 11.86, 8.75], [10.33, 11.34, 1.83], [11.26, 3.73, 9.38], [6.13, 10.62, 10.8], [11.05, 3.18, 0.05], [3.61, 1.87, 10.14], [11.98, 4.36, 3.64], [9.81, 9.48, 9.59], [3.17, 2.08, 6.87], [12.67, 11.32, 5.63], [0.46, 6.69, 8.08], [9.18, 7.64, 6.95], [5.25, 4.23, 7.2], [7.76, 5.14, 5.49], [10.8, 1.33, 7.39], [6.46, 5.56, 11.97], [12.64, 5.93, 11.2], [2.41, 4.48, 9.09], [3.23, 8.03, 3.29], [5.04, 5.98, 4.35], [1.22, 12.4, 10.6], [1.72, 9.71, 8.14], [4.04, 3.25, 0.34], [0.19, 1.71, 5.06], [4.8, 10.95, 3.39], [6.19, 1.34, 8.28], [2.89, 10.19, 10.97], [3.36, 10.56, 6.12], [4.15, 9.84, 0.79], [7.7, 3.15, 0.62], [3.27, 6.82, 6.92], [0.35, 3.94, 6.84], [0.03, 8.97, 10.39], [7.2, 8.01, 9.8], [7.86, 5.21, 8.82], [7.81, 10.92, 4.26], [10.32, 5.71, 1.14], [0.02, 7.14, 2.8], [2.49, 0.15, 4.15], [3.5, 3.1, 3.98], [2.35, 0.13, 0.9], [8.78, 12.42, 9.39], [10.84, 9.27, 4.36], [5.31, 0.15, 5.53], [6.67, 10.45, 7.34], [6.4, 1.09, 11.43], [10.49, 6.57, 9.27], [1.14, 2.77, 11.58], [7.01, 11.19, 1.12], [1.09, 2.57, 2.01], [8.95, 8.56, 2.02]]}}, "density": {"method": "The volume that VASP's r²SCAN gave after the learned potential's quench.", "known_error": "Against 31 measured amorphous metals it was 3% high on average, and its root-mean-square error in a change was 9%.", "g_per_cm3": 10.3}, "resistivity": {"method": "Calculated by the Kubo–Greenwood formula, in r²SCAN without spin, by our plane-wave PAW DFT code, at 500 eV on a shifted 3×3×3 mesh. The formula's delta function is broadened to a half-width of 0.1 eV at 1/e of its height. The conductivity is averaged over the axes. The structure is VASP's relaxed one, with no thermal motion, so the temperature enters only by the Fermi function. Spin–orbit coupling, localisation beyond the cell, and a real sample's impurities, voids and surfaces are left out.", "known_error": "It narrowly missed our bar on 93 measured amorphous metals with under 40% of Mn, Fe and Co. It was about 10% low on average, and the root-mean-square error of the logarithm was 26% (32% among films), against 53% for one constant. By a split made afterwards, the 71 that are based on transition metals give 21% against 28%, with 83% of clearly different pairs in the right order, where our bar is 85%. All ten that measure over 300 µΩ cm came out at 0.4 to 0.7 of that. Only one of the 93 held nitrogen, and none was a boride or phosphide of an early transition metal.", "at_300_k_microohm_cm": 140.0, "at_other_broadenings_microohm_cm": {"0.05 eV": 145.0, "0.2 eV": 138.0, "0.4 eV": 134.0}, "notes_on_the_results": {"cautions": ["Among the checked alloys that were calculated at 100 to 200 µΩ cm, one constant did as well as this method (22%), so a small difference from another such alloy may not be real."]}}, "density_of_states": {"method": "Our sums over the same levels, in r²SCAN without spin, by our plane-wave PAW DFT code, each broadened by exp(−x²/s²) with s = 0.15 eV, and counting both spins.", "known_error": "It wasn't checked against measurements. A measured Sommerfeld coefficient is larger than the bare one, by the electrons' coupling to vibrations and spins.", "at_the_fermi_level_per_ev_and_atom": 0.94}, "run_times": ["r²SCAN ground state and Kubo–Greenwood sums in our DFT code (100 atoms): 409 s on 16 vCPUs (AMD EPYC)."]}